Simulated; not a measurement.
{"material": "amorphous Hf₀.₆Mg₀.₄O₁.₆ on monolayer WS₂", "family": "amorphous insulators on monolayer channels", "design": {"channel": "WS2", "host": "Hf", "guest": "Mg", "share": 0.4, "nitrogen": 0}, "what": "one cell of amorphous Hf₀.₆Mg₀.₄O₁.₆", "formula": "Hf24Mg16O64", "method": "Quenched from the melt with the learned potential PET-MAD, which also gave the vibrations, and relaxed with its cell in r²SCAN (our DFT code). The gap with vibrations is from one snapshot, so its difference from the gap at rest is noisy. A gap is at Γ. It passes over one filled level for every 20 anions, and up to as many empty ones that are spread over fewer than ten atoms. The optical permittivity is from r²SCAN in VASP.", "check_against_measurements": {"summary": "This method failed its check, against 20 barriers for holes by photoemission on MoS₂ and WS₂ of one or more layers. A change of insulator was 1.31 eV off (root mean square), where 0.5 was allowed and predicting no change gives 1.28. The values were 1.0 eV off, and the worst, one each of TiO₂ and ZnO, 2.5 eV. Three changes of channel on silica were 0.95 eV off, against 0.57. Six conduction edges by internal photoemission were from 0.4 eV too low to 1.4 eV too high. These figures are from before hydrogen was tethered to the anions in the melt. The channel's gap, which the barrier for electrons subtracts, is unchecked, as are the density, the permittivity and the bonds.", "properties": {}}, "caveats": ["By our own rule, a cell is partly crystallised if its cations' strongest Bragg peak is over half a perfect crystal's. Glassy ones have 0.15 to 0.4 of it, and some lie between.", "The hybrid's gaps of these glasses can miss those of real films by about 2 eV either way. Silica's is 9.9 eV against a measured 8.9 (Afanas'ev and Stesmans, 2000)."], "quench_ps": 13.8, "partly_crystallised": false, "density_g_cm3": 6.86, "optical_permittivity_zz": 3.514, "gap_ev": {"r2scan": 4.527, "hse06": 5.494, "dielectric_dependent_pbe0": 6.556, "dielectric_dependent_pbe0_with_vibrations": 6.189}, "cations": {"Hf": {"anions_around": 6.083, "median_bond_angstrom": 2.093}, "Mg": {"anions_around": 4.688, "median_bond_angstrom": 2.019}}, "largest_force_left_ev_angstrom": 0.021, "structure_from_learned_potential": {"lattice_angstrom": [[11.142, 0.0, 0.0], [0.0, 11.142, 0.0], [0.0, 0.0, 11.142]], "sites_fractional": [["Hf", 0.4947, 0.0724, 0.0846], ["O", 0.4197, 0.9213, 0.2258], ["O", 0.0634, 0.1968, 0.4491], ["Hf", 0.9015, 0.7385, 0.8937], ["Mg", 0.6088, 0.4696, 0.8179], ["O", 0.1831, 0.8812, 0.0936], ["O", 0.9074, 0.5535, 0.8999], ["Mg", 0.717, 0.8906, 0.9958], ["O", 0.6721, 0.1143, 0.7104], ["O", 0.3047, 0.7174, 0.6886], ["O", 0.2817, 0.9498, 0.8078], ["Mg", 0.4291, 0.2905, 0.9215], ["O", 0.9859, 0.3705, 0.334], ["O", 0.5559, 0.1308, 0.2625], ["Mg", 0.1602, 0.8963, 0.9205], ["Hf", 0.9281, 0.0759, 0.941], ["Mg", 0.0668, 0.8474, 0.3983], ["O", 0.1784, 0.448, 0.4605], ["Hf", 0.9973, 0.1936, 0.2672], ["Hf", 0.4088, 0.7596, 0.3502], ["O", 0.9307, 0.0002, 0.7002], ["Hf", 0.2313, 0.5933, 0.5603], ["Hf", 0.7313, 0.8197, 0.4123], ["O", 0.2624, 0.2597, 0.8922], ["O", 0.4283, 0.4711, 0.9503], ["O", 0.4093, 0.8802, 0.4787], ["O", 0.8053, 0.2251, 0.2276], ["Mg", 0.5241, 0.2998, 0.225], ["O", 0.1098, 0.723, 0.5364], ["O", 0.1924, 0.5271, 0.9198], ["O", 0.6339, 0.9702, 0.4289], ["O", 0.3067, 0.095, 0.3747], ["Hf", 0.0068, 0.8439, 0.6444], ["Hf", 0.8299, 0.1283, 0.6342], ["O", 0.1544, 0.9529, 0.5672], ["Mg", 0.5046, 0.0874, 0.7132], ["O", 0.5458, 0.307, 0.7942], ["O", 0.6814, 0.726, 0.5635], ["Mg", 0.4508, 0.7868, 0.0909], ["Hf", 0.0273, 0.3608, 0.5249], ["O", 0.0154, 0.731, 0.2704], ["Hf", 0.3331, 0.8879, 0.6439], ["Hf", 0.4492, 0.5179, 0.1183], ["Mg", 0.7586, 0.3576, 0.1131], ["Mg", 0.2097, 0.3948, 0.2839], ["O", 0.9793, 0.1552, 0.0862], ["Hf", 0.0409, 0.5128, 0.0158], ["O", 0.0361, 0.4535, 0.6947], ["O", 0.5521, 0.2474, 0.0534], ["Mg", 0.9187, 0.8426, 0.16], ["Hf", 0.9547, 0.55, 0.3056], ["Hf", 0.1686, 0.7179, 0.1687], ["Hf", 0.6661, 0.2018, 0.8823], ["O", 0.1522, 0.2502, 0.2008], ["O", 0.0526, 0.8109, 0.815], ["O", 0.8616, 0.5048, 0.1557], ["O", 0.5449, 0.9111, 0.0218], ["O", 0.8517, 0.2019, 0.8246], ["O", 0.915, 0.906, 0.9938], ["O", 0.3555, 0.7571, 0.9432], ["O", 0.9324, 0.5216, 0.487], ["O", 0.3184, 0.0964, 0.0924], ["O", 0.7335, 0.0712, 0.9922], ["O", 0.4869, 0.098, 0.8942], ["O", 0.8844, 0.2999, 0.6258], ["O", 0.8993, 0.8422, 0.4882], ["O", 0.3782, 0.3944, 0.2272], ["Mg", 0.4363, 0.9132, 0.8818], ["O", 0.0303, 0.3529, 0.9181], ["O", 0.7408, 0.8009, 0.8475], ["Mg", 0.6172, 0.7675, 0.728], ["Mg", 0.4694, 0.0179, 0.3801], ["O", 0.3507, 0.0901, 0.6325], ["O", 0.7974, 0.9258, 0.2609], ["O", 0.7534, 0.4905, 0.709], ["O", 0.1604, 0.2439, 0.6592], ["O", 0.1171, 0.5285, 0.1917], ["O", 0.0659, 0.0121, 0.2899], ["O", 0.7406, 0.3696, 0.9311], ["O", 0.8997, 0.7032, 0.7007], ["O", 0.7934, 0.7392, 0.0818], ["O", 0.3492, 0.6633, 0.1848], ["Hf", 0.7312, 0.0832, 0.3129], ["Hf", 0.7029, 0.6282, 0.1846], ["O", 0.0427, 0.6943, 0.0336], ["O", 0.2923, 0.4891, 0.7038], ["O", 0.5619, 0.6525, 0.077], ["O", 0.4992, 0.9004, 0.7181], ["Hf", 0.1758, 0.3849, 0.7919], ["O", 0.3596, 0.6242, 0.4478], ["Hf", 0.239, 0.9977, 0.2277], ["Hf", 0.2069, 0.1182, 0.5217], ["Mg", 0.2322, 0.1171, 0.7896], ["Hf", 0.8118, 0.6051, 0.59], ["O", 0.6156, 0.4531, 0.1859], ["O", 0.5882, 0.7354, 0.3038], ["O", 0.8245, 0.1223, 0.4552], ["O", 0.2277, 0.8228, 0.3147], ["Hf", 0.8837, 0.3889, 0.7999], ["O", 0.1034, 0.0718, 0.9038], ["O", 0.7971, 0.647, 0.3455], ["Mg", 0.1596, 0.1948, 0.0295], ["Hf", 0.3622, 0.6154, 0.8356], ["O", 0.5297, 0.6226, 0.7832]]}, "structure_after_r2scan": {"lattice_angstrom": [[11.113, 0.12, 0.22], [0.12, 11.218, 0.053], [0.22, 0.053, 11.067]], "sites_fractional": [["Hf", 0.4957, 0.0693, 0.0809], ["O", 0.4221, 0.9201, 0.223], ["O", 0.0651, 0.2003, 0.4581], ["Hf", 0.9007, 0.7373, 0.8884], ["Mg", 0.6065, 0.4779, 0.8295], ["O", 0.1613, 0.8894, 0.0968], ["O", 0.905, 0.555, 0.9013], ["Mg", 0.7171, 0.8924, 0.9928], ["O", 0.672, 0.1208, 0.7044], ["O", 0.2956, 0.7171, 0.6949], ["O", 0.2744, 0.9493, 0.8135], ["Mg", 0.4233, 0.2948, 0.9233], ["O", 0.9849, 0.3718, 0.3391], ["O", 0.5589, 0.124, 0.2575], ["Mg", 0.138, 0.9059, 0.9205], ["Hf", 0.9195, 0.0842, 0.9529], ["Mg", 0.0645, 0.8435, 0.3886], ["O", 0.181, 0.4537, 0.4573], ["Hf", 0.9943, 0.1941, 0.2809], ["Hf", 0.4086, 0.7579, 0.3495], ["O", 0.9292, 0.0027, 0.6814], ["Hf", 0.2343, 0.5932, 0.5611], ["Hf", 0.7341, 0.8177, 0.4095], ["O", 0.2601, 0.2592, 0.8924], ["O", 0.4245, 0.473, 0.9561], ["O", 0.4078, 0.8774, 0.4782], ["O", 0.8025, 0.2292, 0.2311], ["Mg", 0.5312, 0.2945, 0.2248], ["O", 0.1168, 0.7269, 0.5295], ["O", 0.19, 0.5249, 0.9178], ["O", 0.6373, 0.9712, 0.4294], ["O", 0.3088, 0.0931, 0.3719], ["Hf", 0.007, 0.845, 0.638], ["Hf", 0.832, 0.1353, 0.626], ["O", 0.1596, 0.9537, 0.5755], ["Mg", 0.5088, 0.0725, 0.7094], ["O", 0.5491, 0.3187, 0.7996], ["O", 0.6814, 0.728, 0.5647], ["Mg", 0.4609, 0.7787, 0.0902], ["Hf", 0.0325, 0.3657, 0.5282], ["O", 0.0208, 0.7286, 0.2639], ["Hf", 0.3286, 0.885, 0.6471], ["Hf", 0.4555, 0.513, 0.1225], ["Mg", 0.7689, 0.3605, 0.1162], ["Mg", 0.2117, 0.3912, 0.2803], ["O", 0.9784, 0.1459, 0.1003], ["Hf", 0.0352, 0.5144, 0.0182], ["O", 0.0362, 0.4547, 0.6978], ["O", 0.541, 0.2469, 0.0508], ["Mg", 0.9264, 0.8345, 0.1479], ["Hf", 0.9605, 0.5522, 0.3063], ["Hf", 0.1773, 0.7192, 0.1546], ["Hf", 0.6601, 0.2055, 0.8799], ["O", 0.1499, 0.247, 0.2036], ["O", 0.0509, 0.8133, 0.8074], ["O", 0.8715, 0.5046, 0.154], ["O", 0.5426, 0.9067, 0.0135], ["O", 0.8491, 0.2016, 0.8256], ["O", 0.9132, 0.9101, 0.9847], ["O", 0.3417, 0.7507, 0.9606], ["O", 0.9389, 0.529, 0.4892], ["O", 0.3163, 0.0891, 0.0865], ["O", 0.7224, 0.0736, 0.0013], ["O", 0.4883, 0.0985, 0.8894], ["O", 0.8836, 0.3064, 0.6265], ["O", 0.8983, 0.8352, 0.4836], ["O", 0.3831, 0.3897, 0.2312], ["Mg", 0.4236, 0.9108, 0.8874], ["O", 0.0258, 0.3543, 0.9236], ["O", 0.7406, 0.8023, 0.8443], ["Mg", 0.6145, 0.7661, 0.7325], ["Mg", 0.4711, 0.0135, 0.3777], ["O", 0.3528, 0.0864, 0.6319], ["O", 0.8046, 0.9225, 0.2557], ["O", 0.7539, 0.4976, 0.7168], ["O", 0.1665, 0.2487, 0.6579], ["O", 0.1219, 0.5289, 0.1877], ["O", 0.0716, 0.0155, 0.3081], ["O", 0.7395, 0.3699, 0.9373], ["O", 0.9039, 0.7019, 0.6984], ["O", 0.7959, 0.7387, 0.0775], ["O", 0.3561, 0.658, 0.189], ["Hf", 0.7339, 0.079, 0.307], ["Hf", 0.7068, 0.6256, 0.182], ["O", 0.043, 0.6963, 0.028], ["O", 0.295, 0.4884, 0.7037], ["O", 0.5709, 0.6435, 0.0709], ["O", 0.4936, 0.8946, 0.7215], ["Hf", 0.1758, 0.3849, 0.7913], ["O", 0.3703, 0.6234, 0.4542], ["Hf", 0.2392, 0.9956, 0.2286], ["Hf", 0.2094, 0.1161, 0.5226], ["Mg", 0.2332, 0.1188, 0.7893], ["Hf", 0.8131, 0.6086, 0.5931], ["O", 0.6222, 0.4498, 0.1894], ["O", 0.5906, 0.7371, 0.2978], ["O", 0.831, 0.1241, 0.4446], ["O", 0.2305, 0.8185, 0.3066], ["Hf", 0.8816, 0.3902, 0.8037], ["O", 0.0921, 0.0815, 0.8981], ["O", 0.7992, 0.6463, 0.3419], ["Mg", 0.1544, 0.1928, 0.031], ["Hf", 0.3518, 0.6157, 0.8404], ["O", 0.5223, 0.627, 0.7901]]}, "run_times": ["r²SCAN and HSE06 on the channel in our DFT code, 2 runs (3 to 12 atoms): 22 to 28 s each on 16 vCPUs (AMD EPYC, Intel Xeon).", "melt, quench and vibrations of the glass with PET-MAD, 6 runs (104 atoms): 1,534 to 2,556 s each on 4 vCPUs (AMD EPYC).", "r²SCAN relaxation of the glass in our DFT code, 6 runs (104 atoms): 89 to 651 s each on 16 vCPUs (AMD EPYC, Intel Xeon).", "levels of the glass in our DFT code, once with HSE06 and twice with dielectric-dependent PBE0, 6 runs (104 atoms): 507 to 1,567 s each on 16 vCPUs (AMD EPYC, Intel Xeon).", "melt and quench of the film with PET-MAD, 16 runs (129 atoms): 1,601 to 2,731 s each on 4 vCPUs (AMD EPYC).", "relaxation of the sheet on the film with PET-MAD and D3, 16 runs (165 atoms): 319 to 992 s each on 4 vCPUs (AMD EPYC).", "r²SCAN+rVV10 relaxation of the stack in our DFT code, 16 runs (165 atoms): 70 to 159 s each on 16 vCPUs (AMD EPYC, Intel Xeon)."]}